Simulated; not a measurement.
{"formula": "Cu2CdGeTeS3", "space_group": "Cm", "property": "point defect", "of": {"defect": "In on Cd's site"}, "method": {"name": "r²SCAN supercell at one k-point, searched from several starting structures in PBEsol, corrected for its size, and set against HSE06's band edges", "program": "VASP 6.6.1, with our DFT code for the band edges and the permittivity, and pydefect 0.10.1 for the correction"}, "notes": ["Only the nearest neighbours are listed, so longer bonds may be left out.", "The remaining notes are on the crystal's structure and ground state.", "r²SCAN puts Cu's and Ag's filled d levels too high, so such a compound's gap is typically 0.6 to 1.1 eV too narrow, and can close."], "caution": "Some of these results are doubtful; see the notes after them.", "structure": {"cell": {"a": 8.033, "b": 7.992, "c": 6.672, "beta": 125.58}, "sites": [["Cu", "4b", 0, 0.2234, 0], ["Cd", "2a", 0.4881, 0, 0.4547], ["Ge", "2a", 0.9656, 0, 0.4669], ["Te", "2a", 0.3575, 0, 0.7596], ["S", "2a", 0.8784, 0, 0.7346], ["S", "4b", 0.3474, 0.2754, 0.2073]], "relaxed_in": "r²SCAN", "starting_structure": "a calculated one from the Open Quantum Materials Database"}, "values": {"host_band_gap_eV": 1.2, "stable_charges": [1, 0], "transition_levels": [{"charges": "+1/0", "above_valence_band_eV": 1.19, "below_conduction_band_eV": 0.01, "kind": "shallow donor"}], "formation_energy_with_fermi_level_at_valence_band_top_eV": {"+1": -0.24, "0": 0.95, "-1": 2.48}, "formation_energy_with_fermi_level_in_mid_gap_eV": 0.36, "growth_for_these_energies": {"favours_the_defect": "most", "chemical_potentials_from_elements_at_0_K_eV": {"In": -1.07, "Cd": -1.0}, "in_equilibrium_with": ["the phases into which the crystal would decompose, in its place", "elemental Ge", "solid CdTe from the Materials Project", "solid GeTe from Alexandria", "solid Cu₅Ge₂S₇ (structure by analogy)", "solid Cu₂CdGeS₄ from the Materials Project", "solid CdIn₂S₄ from the Materials Project"]}}, "ground_state": {"method": "r²SCAN", "program": "our DFT code", "energy_above_hull_meV_per_atom": 41, "magnetic_order": "none"}, "notes_on_the_results": {"notes": ["Charges from +1 to −1 were calculated, in a supercell of 48 atoms whose images lie 10.4 Å apart. There, at one mean-value k-point, away from Γ, VASP relaxed eleven defect structures with PBEsol, and then, with r²SCAN, the best at each charge that the defect held. A relaxation stops, often at its first step in the second functional, once it is predicted to gain under 4 meV more in the first or 8 meV in the second, and that gain is counted. One that runs out of steps may have up to 50 meV left. The size correction (after Kumagai and Oba) uses a static permittivity of 11.2 to 11.7 by axis, from our DFT code's perturbation theory with r²SCAN. That functional gives this crystal a direct gap of only 0.50 eV, so the permittivity is a rough one, from a coarse k-mesh that avoids the points of high symmetry.", "Aligned by the mean electrostatic potential, HSE06's valence-band top lies 0.57 eV below r²SCAN's, and its conduction-band bottom 0.12 eV above r²SCAN's, whose gap is 0.51 eV with the supercell's settings. These values leave out spin–orbit coupling, which hardly changes the ground state's gap. Unless it is said below, a deep level stays put while those edges move, so its depth changes by that edge's shift.", "The level (+1/0) is shallow: no deeper state of its electron was found by a search that began in PBEsol, and a hydrogen-like model with a calculated band mass of 0.14 free-electron masses binds it by roughly 0.015 eV. No negative state was found to be stable in the gap (though the crossing (+1/−1) lies only 0.16 eV inside the conduction band).", "At a charge of +1, it has 3 S at 2.51 to 2.54 Å and 1 Te at 2.79 Å, where Cd had 3 S at 2.55 to 2.58 Å and 1 Te at 2.78 Å.", "At a charge of −1 it or the atoms near it can rearrange, but the best such structure that was found misses being stable by 0.33 eV where it comes nearest: it has 3 S at 2.73 to 2.78 Å, 2 Te at 3.08 to 3.58 Å and 2 Cu at 3.33 Å, where Cd had 3 S at 2.55 to 2.58 Å and 1 Te at 2.78 Å, and lies 0.6 Å off the site.", "These energies put the crystal 41 meV per atom above its competing phases of other formulas, so it is taken as level with them, which narrows the chemical potentials' range or fixes them.", "With the Fermi level less than 0.24 eV above the valence-band top its energy is below zero, so it would form until it had pushed the Fermi level back."], "on_the_method": {"known_error": "Twenty donors' levels were 0.15 eV from measured ones on average, but the seven deeper than 0.1 eV were 0.4 off and the worst 1.4; formation energies were 0.5 eV off for Schottky and Frenkel pairs, nearly all in halides, and a like calculation of neutral oxygen vacancies was 0.8 eV off."}}, "run_times": {"this_property": ["Our DFT code, r²SCAN single point (8 atoms, 60 k-points): 6 s on 4 vCPUs (AMD EPYC).", "Our DFT code, HSE06 single point with band energies (8 atoms, 80 k-points, bands at 1 k-point): 44 s on 16 vCPUs (AMD EPYC).", "Our DFT code, r²SCAN single point with band energies (8 atoms, 5×5×5 k-mesh, bands at 4 k-points): 11 s on 4 vCPUs (AMD EPYC).", "Our DFT code, r²SCAN DFPT permittivity and Born charges with their ground state (8 atoms, 48 k-points): 69 s on 16 vCPUs (AMD EPYC).", "Our DFT code, r²SCAN DFPT Γ-point phonons with their ground state (8 atoms, 48 k-points): 9.9 min on 16 vCPUs (AMD EPYC).", "pydefect, finite-size charge corrections, 10 runs: 1 to 3 s each on 4 vCPUs (AMD EPYC), summing to 13 s.", "Its runs, timed or not, include those on the perfect crystal, and any on an element, but not those behind its hull of competing phases."]}}